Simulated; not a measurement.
{"formula": "ZnSnO3", "space_group": "R-3c", "property": "electronic permittivity and Born charges", "method": {"name": "HSE06 perturbation theory, with the ions held, on the structure from r²SCAN", "program": "dft", "known_error": "In our tests of HSE06 on 19 crystals without moments, the electronic permittivity was typically 2% from the measured one, and at worst 35% too low."}, "notes": ["The indices and the reflectance, at normal incidence, hold well below the gap and above the vibrations, and the polarisability is by Clausius and Mossotti's relation. A single permittivity is a mean over directions, and the single index and the reflectance follow from the mean electronic permittivity. The principal indices are listed lowest first, and the birefringence is their spread.", "Tensors have x along a and y in the plane of a and b, and a Born tensor is that of the atom at its site's listed position, with a row for each direction of the field.", "The values leave out spin–orbit coupling.", "The remaining notes are on the crystal's structure and ground state.", "The gap of an oxide of Zn, Cd, In or tetravalent Sn in r²SCAN is often half the real one."], "caution": "Some of these results are doubtful; see the notes after them.", "structure": {"cell": {"a": 5.306, "c": 14.04}, "sites": [["Zn", "6a", 0, 0, 0.25], ["Sn", "6b", 0, 0, 0], ["O", "18e", 0.3611, 0, 0.25]], "relaxed_in": "r²SCAN", "starting_structure": "a calculated one from the Open Quantum Materials Database"}, "values": {"electronic_permittivity": 4.02, "refractive_index": 2.01, "principal_refractive_indices": [1.976, 2.021, 2.021], "birefringence": 0.045, "reflectance_below_the_gap": 0.112, "electronic_polarisability_Å3_per_formula_unit": 6.84, "electronic_permittivity_tensor": [[4.08, 0, 0], [0, 4.08, 0], [0, 0, 3.91]], "born_charges_e": [{"site": "Zn", "mean": 2.21, "tensor": [[2.37, 0, 0], [0, 2.37, 0], [0, 0, 1.9]]}, {"site": "Sn", "mean": 4.33, "tensor": [[4.32, -0.15, 0], [0.15, 4.32, 0], [0, 0, 4.34]]}, {"site": "O", "mean": -2.18, "tensor": [[-2.11, 0, 0], [0, -2.35, -0.59], [0, -0.57, -2.08]]}]}, "ground_state": {"method": "r²SCAN", "program": "dft", "energy_above_hull_meV_per_atom": 50, "magnetic_order": "none"}, "notes_on_the_results": {"notes": ["The structure's stability wasn't tested in HSE06. In r²SCAN a vibration at Γ is imaginary, at 78i cm⁻¹.", "The remaining notes are on the crystal's structure and ground state.", "Another structure of this formula, one from the Materials Project in space group R3c, lies 18 meV per atom below the crystal."]}, "run_times": {"this_property": ["HSE06 single point (10 atoms, 50 k-points): 9 s on 16 vCPUs (AMD EPYC).", "HSE06 DFPT permittivity and Born charges with their ground state (10 atoms, 50 k-points, further k-points of its own for the field's response): 59 s on 16 vCPUs (AMD EPYC).", "Together these used 18 vCPU-minutes."]}}